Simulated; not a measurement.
{"formula": "Li8LuO6", "space_group": "R-3", "property": "magnetic ground state among collinear orders", "method": {"name": "r²SCAN", "program": "dft", "known_error": "On oxides and halides that come out as metals without a U in our tests, it told rightly whether a magnet has a net moment or is an antiferromagnet in 25 of 44, and gave moments to 32 of 38 that have no magnetic order. Its competing phases and elements may have used any of our builds. Put on one zero, their energies agreed within 0.13 meV per atom in nine of ten, but about one magnetic run in fifty ended in another state."}, "notes": ["The moments are spins alone, and a site's is that within a sphere whose radius is about 0.4 of its atom's shortest bond.", "r²SCAN can give a metal moments that are too large, or that the real one lacks, and can choose the wrong order."], "caution": "Some of these results are doubtful; see the notes after them.", "structure": {"cell": {"a": 5.499, "c": 15.654}, "sites": [["Li", "6c", 0, 0, 0.3471], ["Li", "18f", 0.0178, 0.3692, 0.878], ["Lu", "3a", 0, 0, 0], ["O", "18f", 0.0094, 0.3552, 0.7504]], "relaxed_in": "r²SCAN", "starting_structure": "a calculated one from the Open Quantum Materials Database"}, "values": {"magnetic_order": "ferromagnetic", "kind_of_order_is_decided_in_this_method": true, "net_moment_μB_per_formula_unit": 1.0, "magnetisation_T": 0.085, "site_moments_μB": {"Lu": 0.12, "O": 0.14}, "spin_polarisation_at_fermi_level_percent": -92, "list_of_orders": [{"order": "parallel spins", "energy_meV_per_magnetic_atom": 0}, {"order": "no moments", "energy_meV_per_magnetic_atom": 25}]}, "ground_state": {"method": "r²SCAN", "program": "dft", "energy_above_hull_meV_per_atom": 59}, "notes_on_the_results": {"notes": ["By their coarse meshes of k-points, the list's energies can be several meV off.", "The polarisation is averaged over about 0.1 eV, and is negative since it favours the minority spin.", "This is the lowest state found from five collinear starts. The list's distances and energies, per Lu, are from rougher runs with fewer k-points, on the structure relaxed from parallel spins. With the full k-points, and relaxed only where that promised a gain, the best other state lies 24 meV per Lu higher.", "The ground state's Fermi level lies about 0.3 eV below a gap of about 6.0 eV, with 1 hole between them for every 15 atoms. The majority spin has a gap of 6.28 eV, with the Fermi level within 0.05 eV of its lower edge. The crystal's carriers and moments are those of holes in its anions' p bands. A functional without exact exchange spreads such holes too far, and so can a hybrid on the same symmetric structure. A real crystal would probably trap them, on single anions or in bonds between two, and not be a magnetic metal."]}}